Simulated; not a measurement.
{"formula": "YHfCo4", "space_group": "F-43m", "property": "plasma frequency and Fermi velocity", "method": {"name": "r²SCAN", "program": "The DFT code and BoltzTraP2 26.3.1", "known_error": "In our tests on 28 metals, its plasma frequencies missed the measured ones by 13% in the median and were mostly too high, most of all in the magnets Fe and FeSn, at 1.7 and 2.6 times the measured."}, "notes": ["BoltzTraP2 interpolated the bands from 84 irreducible k-points. The sums over the Fermi surface are at 300 K, without spin–orbit coupling. The plasma frequency is Drude's, unscreened. All electrons are taken to have one mean free path λ, which isn't calculated. Correlations that make electrons heavier are left out.", "These are the figures of the magnetic order that is given, and can change much with that order.", "The remaining notes are on the crystal's structure and ground state.", "r²SCAN puts the magnetic metals Cr, Fe and Co too low in energy beside many of their compounds, so one that has been made can seem unstable, most of all where that element is among its competing phases.", "r²SCAN can give a metal moments that are too large, or that the real one lacks, and can choose the wrong order."], "structure": {"cell": {"a": 7.023}, "sites": [["Y", "4a", 0, 0, 0], ["Hf", "4c", 0.25, 0.25, 0.25], ["Co", "16e", 0.6244, 0.6244, 0.6244]], "relaxed_in": "r²SCAN", "starting_structure": "a calculated one from the Alexandria database"}, "values": {"plasma_frequency_eV": 3.47, "rms_fermi_velocity_1e5_m_per_s": 2.9, "resistivity_times_mean_free_path_1e-16_ohm_m2": 13.7, "spin_polarisation_of_current_percent": 41}, "ground_state": {"method": "r²SCAN", "program": "dft", "energy_above_hull_meV_per_atom": 98, "magnetic_order": "ferromagnetic"}, "notes_on_the_results": {"notes": ["The mean plasma frequency is 2.90 eV for the majority spin and 1.89 eV for the minority spin, which add in squares. In these sums the two spins have 0.28 and 0.51 states per eV and atom, with root-mean-square velocities of 4.06 and 1.97 × 10⁵ m/s. With one relaxation time, the current's spin polarisation is 41%, in favour of the majority spin."]}, "run_times": {"this_property": ["r²SCAN single point with band energies, 2 runs (6 atoms, 1,024 k-points, spin-polarised): 30 s (bands at 45 k-points) and 37 s (bands at 84 k-points) on 4 vCPUs (AMD EPYC).", "r²SCAN single point with band energies (6 atoms, 1,024 k-points, bands at 320 k-points, spin-polarised): 27 s on 16 vCPUs (AMD EPYC).", "BoltzTraP2, band interpolation and Boltzmann transport, 2 runs (6 atoms, 12 bands): 11 s (84 irreducible k-points) and 12 s (45 irreducible k-points) on 4 vCPUs (AMD EPYC).", "Together these used 13 vCPU-minutes."]}}